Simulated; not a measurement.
{"formula": "La4Al6O15", "space_group": "C2/c", "property": "elastic stiffness", "method": {"name": "r²SCAN, from the stresses under strains of about 1% with the atoms relaxed, at 0 K", "program": "dft", "known_error": "In our tests of r²SCAN on semiconductors and insulators without moments, the bulk modulus was typically 6% from the measured one (167 crystals), and the shear modulus 4%, mostly too high (57)."}, "notes": ["The constants are the independent ones, in Voigt's notation, with x along a and y in the plane of a and b.", "The first three moduli are a polycrystal's, as Hill's means of Reuss's and Voigt's bounds, and they give the sound speeds and the Debye temperature. The hydrostatic bulk modulus is a single crystal's, in the limit of zero pressure. The minimum conductivity is Cahill's estimate of what vibrations alone would carry in the same solid fully disordered, at high temperature, and isn't the crystal's.", "An elastically stable crystal can still have unstable vibrations.", "The remaining notes are on the crystal's structure and ground state.", "The gap in r²SCAN is typically 20 to 30% too narrow, by our tests."], "structure": {"cell": {"a": 12.885, "b": 4.998, "c": 21.027, "beta": 93.51}, "sites": [["La", "8f", 0.1362, 0.2056, 0.3004], ["La", "8f", 0.1449, 0.2232, 0.1024], ["Al", "8f", 0.0789, 0.2603, 0.6948], ["Al", "8f", 0.0842, 0.2903, 0.9143], ["Al", "8f", 0.1626, 0.1845, 0.4748], ["O", "4e", 0, 0.8869, 0.25], ["O", "8f", 0.0313, 0.1568, 0.6192], ["O", "8f", 0.0726, 0.3928, 0.1977], ["O", "8f", 0.0792, 0.3591, 0.4206], ["O", "8f", 0.1182, 0.1404, 0.9879], ["O", "8f", 0.1792, 0.2029, 0.8614], ["O", "8f", 0.1989, 0.1041, 0.7071], ["O", "8f", 0.2065, 0.3128, 0.551]], "relaxed_in": "r²SCAN", "starting_structure": "a calculated one from the Materials Project"}, "values": {"bulk_modulus_GPa": 86.8, "shear_modulus_GPa": 32.6, "young_modulus_GPa": 87.0, "poisson_ratio": 0.33, "elastically_stable": true, "elastic_constants_GPa": {"C11": 148, "C12": 64.9, "C13": 85.0, "C22": 135, "C23": 60.1, "C33": 114, "C44": 42.7, "C55": 28.9, "C66": 41.6, "C15": -8.5, "C25": -9.3, "C35": -17.7, "C46": 14.4}, "density_g_per_cm3": 4.71, "hydrostatic_bulk_modulus_GPa": 82.8, "bulk_modulus_bounds_GPa": [82.8, 90.8], "shear_modulus_bounds_GPa": [30.1, 35.1], "universal_anisotropy_index": 0.92, "bulk_over_shear_modulus": 2.66, "young_moduli_along_x_y_z_GPa": [79.6, 99.0, 55.4], "linear_compressibilities_along_x_y_z_per_TPa": [1.69, 4.22, 6.17], "longitudinal_sound_speed_km_per_s": 5.26, "transverse_sound_speed_km_per_s": 2.63, "mean_sound_speed_km_per_s": 2.95, "debye_temperature_K": 369, "minimum_lattice_thermal_conductivity_W_per_m_K": 1.0}, "ground_state": {"method": "r²SCAN", "program": "dft", "energy_above_hull_meV_per_atom": 113, "magnetic_order": "none"}, "notes_on_the_results": {"notes": ["The remaining notes are on the crystal's structure and ground state.", "The crystal's relaxation began in space group C2 with 50 atoms in the primitive cell, and ended within 0.03 Å of the higher symmetry of space group C2/c."]}, "run_times": {"this_property": ["r²SCAN relaxation in a fixed cell for the elastic constants, 9 runs (50 atoms, 36 k-points): from 29 s (1 step) to 5.2 min (7 steps) on 16 vCPUs, summing to 18 min."]}}